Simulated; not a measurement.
{"material": "amorphous SiO₂/largely crystalline HfO₂ with an oxide layer of 75% In and 25% Ge", "family": "dipole layers between amorphous silica and largely crystalline hafnia", "design": {"dopant": "Ge", "codopant": "In", "share": 75}, "added_cations_1e14_per_cm2": {"Ge": 1.81, "In": 5.44}, "method": "Learned potentials made this structure. NEP89 quenched the two films, and PET-MAD relaxed them, and then, with every mass set to 25 u, melted the middle of the stack at 5000 K, held it at 3200 K for 4.5 ps, cooled it to 1400 K in 9 ps and then to 100 K, and relaxed it. r²SCAN at 500 eV (PAW, Γ point, dipole correction) then relaxed it for up to 12 steps, towards 0.12 eV/Å. Atoms tagged 0 stayed where the potentials put them, and those tagged 2 moved as one body. The undoped stacks' and crystalline oxides' values were calculated beforehand in the DFT code, with the same PAW files. A threshold shift is the vacuum step of a blank, which is the same stack with a layer of HfO₂, less this stack's.", "check_against_measurements": "This method missed its check: for six elements, differences between mean shifts were 0.32 V off, where 0.25 was allowed and predicting no change gives 0.44. That supports a large change's direction, and not its size. The other quantities are unchecked. No measured shift was compared for Ge. No measured shift was compared for In.", "limits": "There is no silicon channel, gate metal or fixed charge, and the layer was put at the interface by hand. The potentials have no explicit long-range electrostatics. PET-MAD's energies favour large dipoles more than r²SCAN's do, so it probably exaggerates differences between layers. The slab's free faces can set its gap. The melt's height is fixed by an assumed volume for each oxide, which the added thickness mostly repeats.", "note": "This is one small glass. Its step scatters from glass to glass by 0.6 to 1.2 V, depending on the layer, so only the mean of many is a prediction. A state's shares are as the DFT code divides it among the atoms, and another division would give other shares.", "zero_of_the_shifts": "The blank only adds HfO₂ to HfO₂, which should shift nothing, yet its vacuum step lies 0.26 ± 0.05 V from that of the stack with no layer, for an unknown cause. So the zero of these shifts is unsure by about that much, and those from the blank were mostly more negative than the measured ones. This layer's mean shift is negative from the blank and positive from the stack with no layer, so the calculation doesn't show which way it moves a threshold.", "threshold_shift_of_all_cells_V": {"mean": -0.143, "standard_error": 0.076, "cells": 127, "mean_from_the_stack_with_no_layer": 0.118}, "r2SCAN": {"vacuum_step_hafnia_less_silica_eV": -2.113, "slab_gap_eV": 3.114, "highest_filled_state_shares": {"Si": 0.03, "O": 0.95, "Hf": 0.0, "In": 0.01, "Ge": 0.0}, "lowest_empty_state_shares": {"Si": 0.02, "O": 0.55, "Hf": 0.12, "In": 0.29, "Ge": 0.02}, "threshold_shift_V": 0.138, "largest_force_left_eV_per_angstrom": 0.094, "dopants": {"Ge": {"effective_coordination_number": 3.99, "oxygen_bond_angstrom": 1.748, "share_of_its_oxygens_on_Si": 0.5, "share_of_its_oxygens_on_Hf": 0.25}, "In": {"effective_coordination_number": 4.55, "oxygen_bond_angstrom": 2.116, "share_of_its_oxygens_on_Si": 0.5, "share_of_its_oxygens_on_Hf": 0.58}}, "Si_O_Si_bridges": 38, "oxygens_on_one_Si": 20, "O_O_bonds": 0}, "structure_from_the_learned_potentials": {"cell_angstrom": [10.5, 10.5, 29.0], "elements": "Si Si O O O Si O Si Si O O Si O O Si O O O O O O Si O O Si Si Si Si O O O Si O O O O Si O Si O O O O O Si O O O Si O O Si O Si O O Si O O O Si O Si O O O O O Si O Si O O O O Hf O Hf O Hf O O Hf O Hf Hf O O Hf O O O Hf O Hf O Hf O O O Hf O Hf O Hf Hf O Hf O O O O O O O O O O O O Hf O O O O Hf Hf O O Hf O O O Hf Hf Hf O Hf O O Hf O O O O In O O O O In In O O In Ge O In O O In O O Ge O", "tags": "011011000100011110110110101111011001110111111100100100111010000011000100212111112222122221121212211111221112212111212121221212121222212221112211111111111111111111111", "positions_angstrom": [[5.265, 9.789, 6.207], [7.617, 5.711, 9.27], [0.723, 4.863, 11.361], [4.364, 3.748, 6.611], [8.681, 5.166, 10.368], [9.938, 9.323, 17.099], [2.082, 4.79, 7.262], [4.171, 7.804, 8.22], [0.012, 1.104, 6.934], [3.564, 2.607, 11.436], [4.382, 6.175, 7.939], [0.307, 8.926, 5.942], [2.952, 1.602, 7.416], [9.533, 10.004, 15.744], [8.528, 9.276, 11.016], [1.452, 3.105, 13.608], [5.106, 5.776, 15.845], [5.263, 8.869, 7.584], [9.769, 2.808, 10.847], [9.145, 0.263, 10.811], [6.665, 4.502, 8.732], [3.837, 7.527, 11.326], [1.791, 2.934, 9.138], [0.81, 10.486, 6.045], [1.249, 1.483, 13.748], [8.231, 9.89, 6.179], [9.376, 7.572, 13.585], [5.771, 9.602, 12.27], [5.819, 3.91, 10.964], [2.427, 7.871, 12.027], [0.596, 0.721, 8.432], [8.556, 1.756, 10.978], [0.36, 7.951, 17.252], [3.448, 6.298, 5.571], [4.139, 8.991, 5.281], [6.918, 9.523, 11.109], [3.267, 1.047, 11.489], [7.455, 2.125, 9.86], [2.056, 1.378, 8.75], [1.792, 0.843, 15.112], [9.083, 8.326, 9.804], [8.431, 7.753, 14.985], [6.526, 6.473, 10.252], [3.066, 8.22, 14.923], [10.091, 4.341, 10.352], [2.033, 0.732, 12.527], [1.498, 8.148, 5.151], [10.365, 4.466, 8.738], [0.539, 4.032, 16.699], [6.758, 9.815, 5.52], [2.825, 8.132, 7.362], [6.274, 3.18, 9.567], [8.307, 6.558, 8.031], [2.994, 7.885, 5.754], [3.919, 8.023, 9.792], [2.793, 0.596, 9.964], [5.82, 5.495, 11.366], [8.932, 0.849, 6.57], [8.978, 8.647, 12.447], [9.318, 9.075, 5.253], [3.603, 5.219, 6.832], [0.397, 2.699, 6.823], [4.455, 2.186, 7.218], [5.073, 0.924, 6.381], [8.351, 3.625, 14.641], [0.414, 7.87, 14.071], [5.297, 2.321, 8.617], [10.45, 8.149, 7.36], [1.056, 3.74, 7.932], [0.491, 5.037, 17.978], [9.045, 8.014, 8.19], [8.076, 9.159, 7.612], [2.146, 5.693, 23.789], [3.279, 10.08, 17.729], [9.141, 5.693, 23.786], [7.462, 5.133, 19.453], [2.052, 3.473, 16.464], [3.76, 3.001, 19.447], [8.427, 8.772, 17.59], [7.394, 1.341, 19.83], [9.135, 2.884, 23.845], [2.14, 0.443, 23.795], [0.392, 1.735, 23.423], [0.396, 0.481, 21.84], [7.889, 2.832, 16.938], [9.148, 9.572, 22.326], [9.146, 0.444, 23.797], [0.392, 3.207, 22.037], [3.894, 6.983, 23.422], [9.971, 2.823, 16.881], [8.028, 5.122, 17.44], [5.643, 8.133, 23.849], [4.176, 3.945, 16.24], [5.639, 0.442, 23.782], [2.064, 8.604, 18.507], [7.401, 0.476, 21.839], [2.144, 4.32, 22.318], [5.821, 9.353, 16.594], [2.384, 4.451, 20.234], [3.934, 4.664, 18.205], [7.502, 9.69, 15.445], [7.171, 0.97, 17.787], [9.139, 4.318, 22.32], [7.379, 5.729, 21.839], [0.287, 5.753, 19.77], [5.174, 0.283, 18.072], [5.25, 1.642, 19.713], [5.636, 4.323, 22.322], [2.146, 2.885, 23.846], [9.059, 6.826, 19.437], [2.144, 8.135, 23.848], [0.444, 10.295, 17.977], [1.852, 9.664, 20.16], [6.206, 9.808, 19.649], [7.398, 8.453, 22.037], [3.784, 7.523, 18.148], [5.639, 5.691, 23.8], [9.309, 1.775, 19.809], [3.881, 0.474, 21.834], [1.978, 1.906, 19.142], [5.644, 9.564, 22.318], [5.636, 2.883, 23.846], [4.143, 2.1, 17.457], [3.894, 8.45, 22.029], [6.128, 3.398, 16.216], [3.888, 1.734, 23.415], [0.45, 0.761, 19.816], [3.89, 3.197, 22.021], [6.238, 6.864, 19.422], [7.393, 6.982, 23.423], [0.396, 8.453, 22.027], [0.398, 5.73, 21.834], [7.386, 3.203, 22.027], [7.698, 8.373, 19.455], [0.396, 6.987, 23.417], [2.145, 9.571, 22.32], [3.898, 5.726, 21.838], [3.996, 6.07, 19.635], [7.32, 3.184, 18.884], [9.176, 6.057, 13.172], [7.389, 1.737, 23.418], [9.148, 8.133, 23.849], [5.42, 4.482, 20.215], [4.37, 3.732, 14.255], [4.627, 0.209, 11.911], [9.324, 6.474, 16.573], [7.764, 1.912, 12.415], [9.054, 9.678, 20.215], [6.49, 9.708, 13.738], [6.394, 5.723, 12.824], [4.553, 7.694, 16.186], [3.106, 4.138, 12.62], [2.173, 5.705, 13.712], [4.172, 5.885, 11.388], [6.394, 4.568, 14.422], [2.087, 7.467, 13.723], [0.058, 5.101, 15.552], [2.125, 1.312, 17.003], [5.008, 8.169, 12.222], [9.228, 4.478, 20.279], [0.215, 4.796, 13.424], [1.973, 6.966, 19.73], [10.118, 1.321, 13.628], [8.561, 2.007, 13.958], [7.691, 1.233, 15.279]]}, "structure_after_r2SCAN": {"cell_angstrom": [10.5, 10.5, 29.0], "elements": "Si Si O O O Si O Si Si O O Si O O Si O O O O O O Si O O Si Si Si Si O O O Si O O O O Si O Si O O O O O Si O O O Si O O Si O Si O O Si O O O Si O Si O O O O O Si O Si O O O O Hf O Hf O Hf O O Hf O Hf Hf O O Hf O O O Hf O Hf O Hf O O O Hf O Hf O Hf Hf O Hf O O O O O O O O O O O O Hf O O O O Hf Hf O O Hf O O O Hf Hf Hf O Hf O O Hf O O O O In O O O O In In O O In Ge O In O O In O O Ge O", "tags": "011011000100011110110110101111011001110111111100100100111010000011000100212111112222122221121212211111221112212111212121221212121222212221112211111111111111111111111", "positions_angstrom": [[5.265, 9.789, 6.207], [7.607, 5.72, 9.248], [0.734, 4.894, 11.306], [4.364, 3.748, 6.611], [8.664, 5.186, 10.357], [9.998, 9.368, 16.912], [2.082, 4.79, 7.262], [4.171, 7.804, 8.22], [0.012, 1.104, 6.934], [3.572, 2.622, 11.34], [4.382, 6.175, 7.939], [0.307, 8.926, 5.942], [2.952, 1.602, 7.416], [9.6, 9.998, 15.532], [8.533, 9.304, 10.961], [1.435, 3.103, 13.488], [5.16, 5.825, 15.658], [5.263, 8.869, 7.584], [9.755, 2.844, 10.858], [9.155, 0.281, 10.72], [6.665, 4.502, 8.732], [3.818, 7.561, 11.31], [1.783, 2.93, 9.142], [0.81, 10.486, 6.045], [1.256, 1.481, 13.619], [8.231, 9.89, 6.179], [9.36, 7.592, 13.493], [5.783, 9.627, 12.203], [5.817, 3.939, 10.952], [2.411, 7.893, 12.018], [0.596, 0.721, 8.432], [8.558, 1.765, 10.911], [0.386, 7.979, 17.108], [3.448, 6.298, 5.571], [4.139, 8.991, 5.281], [6.921, 9.529, 11.041], [3.304, 1.06, 11.414], [7.467, 2.149, 9.802], [2.056, 1.378, 8.75], [1.798, 0.855, 14.988], [9.1, 8.316, 9.799], [8.401, 7.761, 14.885], [6.497, 6.509, 10.176], [2.961, 8.2, 14.97], [10.074, 4.367, 10.332], [2.068, 0.727, 12.432], [1.498, 8.148, 5.151], [10.365, 4.466, 8.738], [0.606, 4.055, 16.545], [6.758, 9.815, 5.52], [2.825, 8.132, 7.362], [6.265, 3.188, 9.556], [8.307, 6.558, 8.031], [2.994, 7.885, 5.754], [3.9, 8.053, 9.783], [2.827, 0.572, 9.915], [5.802, 5.541, 11.299], [8.932, 0.849, 6.57], [8.98, 8.715, 12.408], [9.318, 9.075, 5.253], [3.603, 5.219, 6.832], [0.397, 2.699, 6.823], [4.455, 2.186, 7.218], [5.073, 0.924, 6.381], [8.453, 3.651, 14.436], [0.385, 7.85, 14.026], [5.297, 2.321, 8.617], [10.45, 8.149, 7.36], [1.056, 3.74, 7.932], [0.564, 5.044, 17.828], [9.045, 8.014, 8.19], [8.076, 9.159, 7.612], [2.23, 5.736, 23.58], [3.338, 10.145, 17.559], [9.225, 5.736, 23.577], [7.53, 5.19, 19.255], [2.125, 3.518, 16.306], [3.839, 3.069, 19.242], [8.472, 8.894, 17.432], [7.447, 1.418, 19.664], [9.218, 2.926, 23.636], [2.224, 0.485, 23.586], [0.476, 1.777, 23.214], [0.48, 0.524, 21.631], [7.948, 2.872, 16.778], [9.232, 9.615, 22.117], [9.23, 0.487, 23.588], [0.476, 3.25, 21.828], [3.977, 7.025, 23.212], [10.04, 2.842, 16.698], [8.094, 5.146, 17.249], [5.727, 8.175, 23.64], [4.243, 4.009, 16.045], [5.723, 0.485, 23.573], [2.13, 8.65, 18.295], [7.485, 0.518, 21.63], [2.228, 4.363, 22.109], [5.871, 9.386, 16.484], [2.481, 4.498, 20.038], [4.015, 4.738, 18.004], [7.551, 9.722, 15.343], [7.211, 1.015, 17.64], [9.223, 4.361, 22.111], [7.463, 5.772, 21.63], [0.34, 5.836, 19.57], [5.224, 0.322, 17.937], [5.313, 1.704, 19.551], [5.72, 4.365, 22.113], [2.23, 2.928, 23.637], [9.099, 6.877, 19.213], [2.227, 8.178, 23.638], [0.499, 10.346, 17.775], [1.921, 9.703, 19.951], [6.246, 9.849, 19.526], [7.482, 8.496, 21.828], [3.876, 7.603, 17.993], [5.722, 5.733, 23.591], [9.371, 1.808, 19.648], [3.965, 0.516, 21.625], [2.038, 1.963, 18.962], [5.728, 9.607, 22.109], [5.72, 2.926, 23.637], [4.222, 2.153, 17.285], [3.978, 8.492, 21.82], [6.21, 3.444, 16.022], [3.972, 1.776, 23.206], [0.512, 0.806, 19.612], [3.974, 3.24, 21.812], [6.3, 6.917, 19.237], [7.476, 7.025, 23.214], [0.48, 8.496, 21.818], [0.482, 5.773, 21.625], [7.47, 3.246, 21.818], [7.75, 8.431, 19.282], [0.48, 7.029, 23.208], [2.229, 9.614, 22.111], [3.982, 5.769, 21.628], [4.062, 6.126, 19.436], [7.386, 3.236, 18.718], [9.158, 6.083, 13.07], [7.473, 1.779, 23.208], [9.232, 8.176, 23.64], [5.493, 4.526, 20.014], [4.427, 3.774, 14.074], [4.668, 0.254, 11.853], [9.383, 6.512, 16.4], [7.739, 1.871, 12.334], [9.146, 9.694, 20.023], [6.504, 9.746, 13.665], [6.423, 5.827, 12.725], [4.626, 7.736, 16.02], [3.076, 4.163, 12.499], [2.167, 5.7, 13.655], [4.159, 5.92, 11.35], [6.477, 4.598, 14.248], [2.06, 7.455, 13.699], [0.106, 5.134, 15.427], [2.193, 1.368, 16.846], [4.987, 8.208, 12.206], [9.3, 4.543, 20.077], [0.181, 4.791, 13.337], [2.034, 7.016, 19.522], [10.134, 1.286, 13.463], [8.606, 1.998, 13.829], [7.763, 1.268, 15.184]]}, "run_times": ["melt and quench of 2 cells with the learned potential PET-MAD, 64 runs (165 atoms): 2,403 to 6,592 s each on 4 vCPUs (AMD EPYC, Intel Xeon).", "r²SCAN relaxation, 128 runs (165 atoms): 144 to 1,420 s each on 16 vCPUs (AMD EPYC, Intel Xeon).", "HSE06 single point, 4 runs (165 atoms): 436 to 690 s each on 16 vCPUs (AMD EPYC, Intel Xeon)."]}